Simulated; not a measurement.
{"formula": "Cs5As2Br2", "space_group": "Cmce", "property": "magnetic ground state among collinear orders", "method": {"name": "r²SCAN+rVV10", "program": "dft", "known_error": "On insulators without a U in our tests, it told rightly whether a magnet has a net moment or is an antiferromagnet in 124 of 135, missed measured ordered moments by 0.4 μB on average, and gave an order to 9 of 22 that really have none. Its competing phases and elements may have used any of our builds. Put on one zero, their energies agreed within 0.13 meV per atom in nine of ten, but about one magnetic run in fifty ended in another state."}, "notes": ["The moments are spins alone, and a site's is that within a sphere whose radius is about 0.4 of its atom's shortest bond."], "caution": "Some of these results are doubtful; see the notes after them.", "values": {"magnetic_order": "antiferromagnetic", "kind_of_order_is_decided_in_this_method": true, "net_moment_μB_per_formula_unit": 0.0, "site_moments_μB": {"As": [0.14, -0.14]}, "list_of_orders": [{"order": "the ground state's order (spins opposed in half of the As–As pairs at 5.37 Å and half at 9.72 Å)", "energy_meV_per_magnetic_atom": -11.4}, {"order": "parallel spins", "energy_meV_per_magnetic_atom": 0}, {"order": "spins opposed in none of the As–As pairs at 5.37 Å and all at 9.72 Å", "energy_meV_per_magnetic_atom": 0.0}, {"order": "spins opposed in all of the As–As pairs at 5.37 Å and none at 9.72 Å", "energy_meV_per_magnetic_atom": 0.8}]}, "structure": {"cell": {"a": 18.664, "b": 9.057, "c": 9.081}, "sites": [["Cs", "4a", 0, 0, 0], ["Cs", "16g", 0.1399, 0.1757, 0.3252], ["As", "8f", 0, 0.0938, 0.5935], ["Br", "8d", 0.2057, 0, 0]], "relaxed_in": "r²SCAN+rVV10", "starting_structure": "a calculated one from the Alexandria database"}, "ground_state": {"method": "r²SCAN+rVV10", "program": "dft", "energy_above_hull_meV_per_atom": 18}, "notes_on_the_results": {"notes": ["By their coarse meshes of k-points, the list's energies can be several meV off.", "Spins are parallel out to 2.40 Å, and opposed in half of the As–As pairs at 5.35 Å and in all at 7.55 Å. The spins form alternating (111) layers, 1.1 to 3.8 Å apart.", "This is the lowest state found from 12 collinear starts. The list's distances and energies, per As, are from rougher runs with fewer k-points, on the structure relaxed from parallel spins. With the two compared states relaxed and with the full k-points, this state lies 12.2 meV per As below parallel spins. The list leaves out further states, from +0.8 up.", "In r²SCAN+rVV10, a gap as narrow as this crystal's is often half the real one, or less."]}}